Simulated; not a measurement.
{"material": "amorphous B₆₄H₂₉N₇ at 2.025 g/cm³", "nominal_atomic_percent": {"B": 64.0, "H": 29.0, "N": 7.0}, "how_its_cells_were_made": "Learned potentials (NEPs) cooled 6 melts of about 126 atoms (starting temperature 2100 to 2400 K) at 4.7 to 20 K/ps, at the stated density. Of several coolings of each, the amorphous one of lowest energy was annealed by the learned potential PET-MAD. The amorphous ones were 6 from NEP89. VASP, in r²SCAN+rVV10 without spin, then relaxed each glass's atoms at 0 K. Springs hindered gas molecules from forming while it was hot. The density is an input. So fast a quench leaves far more dangling bonds than a real film has, and the composition may really crystallise or unmix.", "cell": "Number 1 of 6. One cell's values scatter about the glass's.", "atoms_in_the_cell": {"B": 79, "H": 36, "N": 9}, "structure": {"method": "A learned potential's quench, last relaxed in r²SCAN+rVV10 by our DFT code.", "cubic_cell_side_angstrom": 9.411, "positions_angstrom": {"B": [[8.53, 4.63, 1.59], [2.77, 2.3, 5.67], [1.06, 5.55, 2.36], [2.12, 6.7, 8.48], [1.72, 1.6, 1.65], [4.05, 0.3, 0.48], [8.1, 1.56, 7.54], [0.93, 7.84, 8.02], [0.68, 2.56, 3.66], [3.62, 4.3, 7.57], [4.01, 6.23, 4.82], [0.22, 7.74, 6.23], [1.92, 3.89, 7.7], [4.11, 3.45, 5.81], [9.02, 3.93, 0.11], [4.86, 6.26, 9.28], [9.23, 1.12, 8.73], [0.36, 7.07, 3.49], [3.39, 7.13, 3.41], [1.29, 3.79, 9.31], [5.23, 0.88, 1.72], [1.46, 8.97, 6.81], [4.95, 2.55, 1.89], [0.4, 0.1, 5.59], [8.29, 8.0, 3.45], [2.43, 0.01, 1.49], [0.02, 1.82, 2.21], [4.23, 1.51, 3.04], [3.96, 9.38, 2.33], [3.23, 2.67, 7.27], [8.77, 3.32, 2.96], [2.62, 0.88, 2.98], [3.73, 7.06, 8.24], [3.09, 8.7, 6.36], [1.63, 0.08, 4.35], [7.64, 0.05, 8.6], [0.81, 4.03, 6.39], [0.17, 5.53, 4.08], [0.57, 5.19, 0.74], [2.3, 5.09, 8.94], [0.49, 1.18, 7.08], [2.38, 2.63, 0.54], [3.57, 1.93, 8.82], [1.48, 2.51, 6.79], [3.15, 2.84, 2.17], [1.26, 0.19, 8.42], [8.13, 0.88, 5.83], [1.23, 3.01, 5.14], [6.84, 8.29, 7.39], [2.86, 5.98, 2.09], [8.43, 7.6, 7.91], [0.32, 2.31, 0.45], [2.92, 7.48, 5.18], [8.45, 8.68, 5.04], [2.38, 0.88, 0.04], [2.59, 5.87, 5.71], [6.95, 8.91, 5.79], [5.69, 8.01, 3.72], [9.23, 8.85, 8.75], [1.76, 7.16, 2.47], [3.31, 4.61, 4.76], [6.56, 5.92, 2.69], [1.77, 7.91, 4.0], [4.16, 4.72, 9.25], [8.35, 2.92, 1.36], [7.83, 7.52, 6.26], [4.08, 3.21, 0.57], [0.95, 4.22, 3.47], [8.33, 3.97, 8.04], [1.44, 4.85, 5.04], [5.06, 1.82, 0.33], [1.07, 6.73, 5.14], [6.82, 0.56, 7.11], [2.66, 4.29, 2.94], [1.99, 1.62, 4.45], [3.99, 5.4, 3.29], [2.81, 5.79, 7.3], [3.27, 6.18, 0.45], [4.73, 5.51, 7.77]], "H": [[6.74, 3.17, 6.84], [3.85, 0.22, 6.39], [4.83, 8.86, 5.41], [6.71, 2.79, 8.46], [5.88, 7.78, 7.79], [5.69, 5.44, 7.08], [7.43, 6.44, 5.95], [0.25, 6.19, 0.21], [8.11, 8.68, 2.47], [0.55, 8.55, 1.56], [5.31, 4.66, 1.89], [5.78, 1.13, 7.13], [8.44, 5.3, 4.36], [1.6, 7.79, 0.5], [5.83, 3.12, 2.42], [7.27, 2.51, 1.19], [5.83, 2.27, 5.47], [5.09, 6.37, 5.28], [5.86, 6.72, 0.32], [4.78, 7.54, 1.93], [3.87, 8.13, 7.56], [5.61, 0.49, 4.45], [8.17, 6.63, 8.56], [4.44, 8.77, 9.31], [8.93, 0.76, 2.39], [6.29, 0.38, 1.96], [4.68, 1.66, 4.12], [6.99, 6.73, 4.51], [7.88, 3.3, 3.76], [7.92, 1.79, 5.09], [5.87, 3.7, 4.72], [6.06, 1.77, 9.15], [7.98, 6.53, 1.4], [9.08, 5.62, 6.99], [8.19, 4.63, 6.04], [7.06, 9.41, 0.22]], "N": [[6.82, 7.11, 3.57], [7.6, 5.66, 1.76], [5.72, 8.95, 4.85], [5.35, 5.25, 2.72], [5.57, 3.24, 5.57], [1.52, 8.22, 1.44], [7.36, 2.96, 7.68], [4.52, 8.03, 2.8], [8.85, 4.64, 6.83]]}}, "density": {"method": "It's an input.", "g_per_cm3": 2.02}, "pressure": {"method": "The static pressure at that density, in r²SCAN+rVV10 by our DFT code.", "known_error": "It was within 1.5 GPa of VASP's in 19 films. It depends on the quench, and isn't a prediction of a deposited film's stress.", "gpa": 9.4}, "thermal_conductivity": {"method": "Calculated by the harmonic theory of Allen and Feldman, in r²SCAN+rVV10 without spin, by our plane-wave PAW DFT code. That relaxed the cell's atoms again at its volume, to 0.003 eV/Å, and found its force constants by perturbation theory, at 500 eV and the k-point (¼, ¼, ¼). They were interpolated to 4×4×4 wavevectors. The long-ranged forces of the Born charges are left out in this cell, and the levels there are smeared by 0.05 eV. A mode's diffusivity sums its couplings to the others by the heat flux, and we gave that sum's delta function a Gaussian's standard deviation of 2.1 meV, which is four spacings of the lower half of the modes. The modes have Bose–Einstein statistics, and the structure is frozen at every temperature. Anharmonicity, the long free paths of sound waves, any electrons' heat and a film's interfaces are left out.", "known_error": "It failed its check, and can read far too low. For 17 films of silicon nitride, silicon and carbon at room temperature, it gave a median 0.7 of the measured value, and 0.4 to 1.0 for eight in ten. It told them apart no better than one constant does. Hydrogenated silicon came out at a third of the measured value, and a bulk diamond-like carbon at under a tenth. Three carbon films read 0.8 to 1.5 at room temperature, and 0.4 to 0.9 at 100 K.", "cautions": ["Some of these results are doubtful; see the notes after them."], "at_300_k_w_per_m_k": 1.02, "along_x_y_and_z_at_300_k_w_per_m_k": [0.8, 1.09, 1.16], "by_temperature_w_per_m_k": {"100 K": 0.35, "150 K": 0.562, "200 K": 0.746, "250 K": 0.897, "300 K": 1.02, "400 K": 1.19, "500 K": 1.3, "600 K": 1.37}, "notes_on_the_results": {"cautions": ["In this cell, halving or doubling the Gaussian changes the value at 100 K by 24%.", "Its response to a field was very uneven, or off by over 10% by the program's estimate, so it was run again without the field."]}}, "run_times": ["r²SCAN+rVV10 relaxation, perturbation theory with a field and Allen–Feldman sums in our DFT code (124 atoms): 526 s on 16 vCPUs (AMD EPYC).", "r²SCAN+rVV10 relaxation, perturbation theory and Allen–Feldman sums in our DFT code (124 atoms): 373 s on 16 vCPUs (AMD EPYC)."]}